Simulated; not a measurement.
{"formula": "Y3RuIn", "space_group": "Fmmm", "property": "plasma frequency and Fermi velocity", "method": {"name": "r²SCAN", "program": "The DFT code and BoltzTraP2 26.3.1", "known_error": "In our tests on 28 metals, its plasma frequencies missed the measured ones by 13% in the median and were mostly too high, most of all in the magnets Fe and FeSn, at 1.7 and 2.6 times the measured."}, "notes": ["BoltzTraP2 interpolated the bands from 2526 irreducible k-points. The sums over the Fermi surface are at 300 K, without spin–orbit coupling. The plasma frequency is Drude's, unscreened. All electrons are taken to have one mean free path λ, which isn't calculated. Correlations that make electrons heavier are left out."], "structure": {"cell": {"a": 6.595, "b": 9.606, "c": 16.129}, "sites": [["Y", "8i", 0, 0, 0.2001], ["Y", "16m", 0, 0.192, 0.389], ["Ru", "8f", 0.25, 0.25, 0.25], ["In", "8g", 0.2072, 0, 0]], "relaxed_in": "r²SCAN", "starting_structure": "a calculated one from the Alexandria database"}, "values": {"plasma_frequency_eV": 2.45, "rms_fermi_velocity_1e5_m_per_s": 3.44, "resistivity_times_mean_free_path_1e-16_ohm_m2": 29.6, "lowest_plasma_frequency_eV": 2.36, "highest_plasma_frequency_eV": 2.52, "resistivity_times_mean_free_path_along_best_axis_1e-16_ohm_m2": 28.0, "resistivity_times_mean_free_path_along_worst_axis_1e-16_ohm_m2": 30.7}, "ground_state": {"method": "r²SCAN", "program": "dft", "energy_above_hull_meV_per_atom": 26, "magnetic_order": "none"}, "notes_on_the_results": {"notes": ["The plasma frequency is 2.52 eV along c, 2.47 along a and 2.36 along b, with a root mean square of 2.45. On their own k-mesh, these sums have 0.50 states per eV and atom at the Fermi level.", "The resistivity times λ is 28.0 × 10⁻¹⁶ Ω m² along c, 30.2 along a and 30.7 along b, with a harmonic mean of 29.6."]}, "run_times": {"this_property": ["r²SCAN single point with band energies, 10 runs (10 atoms, 189 k-points): from 9 s (bands at 66 k-points) to 54 s (bands at 1,263 k-points) on 16 vCPUs (AMD EPYC), summing to 4.3 min.", "BoltzTraP2, band interpolation and Boltzmann transport, 5 runs (10 atoms): from 4 s (7 bands, 66 irreducible k-points) to 52 s (7 bands, 2,526 irreducible k-points) on 4 vCPUs (AMD EPYC), summing to 74 s.", "Together these used 73 vCPU-minutes."]}}